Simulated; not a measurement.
{"formula": "Mg2Au2In", "space_group": "P4/mbm", "property": "optical response and colour of a metal", "method": {"name": "r²SCAN", "program": "dft", "known_error": "In our tests on 21 metals, its reflectance near 633 nm missed the measured one by 4 percentage points in the median, but by 19 to 28 in copper, TiN and AuAl₂, and in an earlier test by 38 in VN."}, "notes": ["The spectrum is that of independent particles, without local fields or spin–orbit coupling. The free electrons' damping isn't calculated, but taken as 0.1 eV. The transitions between bands are smeared by 0.1 eV, and their lifetimes, which would smooth peaks and dips, are left out.", "A reflectance is a flat surface's at normal incidence, and the colour is that of its mirror reflection in daylight. They and ε are means over polarisations. The film is free-standing and has that mean ε, and the sunlight is AM1.5G. The sphere is far smaller than the wavelength, and a value for a range is a mean over photon energy. The dip is the lowest clear local minimum from 390 to 750 nm, and its place is only rough.", "r²SCAN puts the filled d bands of Au too high, so any transitions from them begin too low, in a true metal by some tenths of an eV.", "The lowest plasmon is taken as the first energy at which ε₁ rises through zero with an ε₂ under 2, or under 5 if that zero is sharp. The strongest peak of energy loss can lie far higher. Over 8 eV ε₁ often grazes zero, so the plasmon can be many eV wide, and another zero could have counted. Its energy hasn't been tested against measurement."], "caution": "The crystal's structure or ground state is in some doubt; see the notes after the results.", "values": {"unscreened_plasma_energy_of_free_electrons_eV": 6.89, "least_unscreened_plasma_energy_over_polarisations_eV": 6.73, "polarisation_of_plasmon_and_onset": "none, as they are those of the mean ε", "lowest_plasmon_eV": 9.81, "interband_onset_eV": null, "reflectance_percent": {"450 nm": 82, "550 nm": 81, "633 nm": 83, "650 nm": 84}, "permittivity_at_633_nm": {"ε1": -25, "ε2": 13}, "dip_in_reflectance": {"wavelength_nm": 560, "reflectance_percent": 81}, "interband_ε2": {"0.5 eV": 122, "0.75 eV": 87, "1 eV": 78, "1.25 eV": 33, "1.5 eV": 20, "2 eV": 12, "3 eV": 5.3, "5 eV": 2.9}, "plasmonic_quality_−ε1/ε2_at_633_nm": 1.9, "colour_CIELAB": {"L*": 93, "a*": -1, "b*": 0, "C*": 1}, "sunlight_absorbed_by_an_opaque_piece_percent": 15, "daylight_through_a_10_nm_film_percent": 23, "width_of_hyperbolic_range_eV": 0.0, "absorption_of_a_small_sphere_in_water_um2_per_um3": {"400 to 700 nm": 10, "700 to 1350 nm": 1.4}, "mean_interband_ε2_from_800_to_2500_nm": 63}, "structure": {"cell": {"a": 7.503, "c": 3.46}, "sites": [["Mg", "4g", 0.1569, 0.6569, 0], ["Au", "4h", 0.3612, 0.8612, 0.5], ["In", "2b", 0, 0, 0.5]], "relaxed_in": "r²SCAN", "starting_structure": "a calculated one from the Alexandria database"}, "ground_state": {"method": "r²SCAN", "program": "dft", "energy_above_hull_meV_per_atom": 30, "magnetic_order": "none"}, "notes_on_the_results": {"notes": ["The free electrons' plasma energy is 6.89 eV (6.7 across c and 7.2 along c). With the transitions between bands, the lowest plasmon lies at 9.81 eV, where the mean ε₁ rises through zero and ε₂, with the free electrons' part, is 1.6.", "The mean ε₂ of the transitions between bands is already over 1 at 0.3 eV, the lowest energy that is looked at, so no onset is given. A clear window, in which it stays under 1 just above the plasmon, is looked for only where the plasmon lies under 5 eV.", "At 633 nm, depending on the polarisation, it reflects 85% across c and 79% along c, a contrast of 6 points.", "Between 0.5 and 5 eV, a small sphere of it in water absorbs with its most prominent peak at 4.48 eV, where its cross-section for each volume is 186 μm² per μm³ and ε is −3.3 + 2.4i. The sphere's plasmon needs ε₁ near −3.5 and a small ε₂.", "The remaining notes are on the crystal's structure and ground state.", "Another structure of this formula, one built by analogy with a form of Sc₂Au₂In, in space group P4_2/mnm, lies 6 meV per atom below the crystal."]}, "run_times": {"this_property": ["r²SCAN single point with independent-particle optics (10 atoms, 288 k-points, 144-point k-mesh for the optics, 130 bands, k·p interpolation between the k-points): 88 s on 4 vCPUs (AMD EPYC)."]}}